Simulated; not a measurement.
{"material": "amorphous ErNbO₄ on Si₃Ge", "family": "amorphous insulators on silicon, germanium and other cubic channels", "design": {"channel": "Si3Ge", "host": "Nb", "guest": "Er", "share": 0.5, "nitrogen": 0}, "what": "one cell of amorphous ErNbO₄", "formula": "Er17Nb17O68", "method": "Quenched from the melt with the learned potential PET-MAD, which also gave the vibrations, and relaxed with its cell in r²SCAN (our DFT code). The gap with vibrations is from one snapshot, so its difference from the gap at rest is noisy. A gap is at Γ. It passes over one filled level for every 20 anions, and up to as many empty ones that are spread over fewer than ten atoms. The number of empty levels that are passed over is 0 in r²SCAN, 0 in HSE06, and in dielectric-dependent PBE0 0 at rest and 3 in the snapshot. So those four gaps may not all end on the same level. With no empty level passed over in each, and the same filled ones, the gaps would be 3.96, 5.04, 5.84 and 5.63 eV. Our DFT code is version 0.2.0, and VASP is version 6.6.1, in our patched build r10. PET-MAD gives forces in two ways, as the gradient of its energy and by a quicker direct prediction, which needn't agree with it. This cell was quenched with the gradient, and the glasses in the method's own check against measurements with the direct forces. The optical permittivity is from r²SCAN in VASP.", "check_against_measurements": {"summary": "This method failed its check, against internal photoemission from one group on 12 channels and photoemission from seven groups on silicon. Between channels, a change in the insulator's conduction edge over the channel's valence edge was 0.68 eV off (root mean square), where 0.5 was allowed and predicting no change gives 0.70. A change of insulator was 0.69 eV off for electrons, against 0.64, and 0.87 for holes, against 0.92. Without silica, both were about twice as far off as predicting no change. Against internal photoemission, the conduction edges of insulators other than silica lay 0.5 eV too low on silicon, on average, and 0.5 eV too high on germanium. Barriers for holes were 0.7 eV too high on average, and Al₂O₃'s and HfO₂'s on silicon 0.9 to 2.3 eV too high. Nine of the alloy channels weren't compared, SiGe among them. The channel's gap, which the barrier for electrons subtracts, is unchecked, as are the density, the permittivity and the bonds.", "properties": {}}, "known_limit": "Where our DFT code holds a lanthanide's 4f shell in the core, it uses pslibrary's PAW files with an added f projector. That projector was set by agreement with VASP, so a repeat in VASP isn't wholly independent.", "caveats": ["The learned potential treated Er as Y. DFT has Er with its 4f shell in the core, so the edges leave out any 4f levels.", "By our own rule, a cell is partly crystallised if its cations' strongest Bragg peak is over half a perfect crystal's. Glassy ones have 0.15 to 0.4 of it, and some lie between.", "The hybrid's gaps of these glasses can miss those of real films by about 2 eV either way. Silica's is 9.9 eV against a measured 8.9 (Afanas'ev and Stesmans, 2000)."], "quench_ps": 13.8, "partly_crystallised": false, "density_g_cm3": 6.201, "optical_permittivity_zz": 3.951, "gap_ev": {"r2scan": 3.96, "hse06": 5.043, "dielectric_dependent_pbe0": 5.844, "dielectric_dependent_pbe0_with_vibrations": null}, "cations": {"Er": {"anions_around": 6.765, "median_bond_angstrom": 2.267}, "Nb": {"anions_around": 5.412, "median_bond_angstrom": 1.932}}, "largest_force_left_ev_angstrom": 0.035, "structure_from_learned_potential": {"lattice_angstrom": [[11.489, 0.0, 0.0], [0.0, 11.489, 0.0], [0.0, 0.0, 11.489]], "sites_fractional": [["O", 0.0171, 0.9811, 0.5295], ["O", 0.0033, 0.7583, 0.5445], ["O", 0.4977, 0.4452, 0.8971], ["O", 0.6766, 0.4601, 0.3205], ["Nb", 0.1311, 0.8692, 0.1975], ["Nb", 0.4006, 0.388, 0.7796], ["O", 0.2285, 0.0344, 0.6139], ["Nb", 0.8779, 0.8711, 0.5025], ["O", 0.3245, 0.2491, 0.8337], ["O", 0.4197, 0.9057, 0.2971], ["Er", 0.0137, 0.3931, 0.4852], ["O", 0.3255, 0.9051, 0.7822], ["Nb", 0.1475, 0.2342, 0.8879], ["O", 0.5688, 0.2214, 0.9005], ["O", 0.1214, 0.7431, 0.7955], ["Er", 0.4212, 0.1804, 0.0138], ["Er", 0.7155, 0.828, 0.7328], ["Nb", 0.3402, 0.8565, 0.9359], ["O", 0.1896, 0.3604, 0.5618], ["Er", 0.4183, 0.0163, 0.635], ["O", 0.6973, 0.4967, 0.5723], ["Nb", 0.2035, 0.1899, 0.5614], ["O", 0.2008, 0.8843, 0.014], ["Er", 0.0244, 0.8535, 0.9136], ["O", 0.5872, 0.1509, 0.6711], ["O", 0.9059, 0.5462, 0.4287], ["O", 0.8625, 0.0642, 0.1604], ["O", 0.4016, 0.6208, 0.5958], ["O", 0.9347, 0.4416, 0.651], ["O", 0.0409, 0.9706, 0.7619], ["O", 0.8431, 0.9819, 0.3843], ["O", 0.5093, 0.5658, 0.1526], ["O", 0.51, 0.0588, 0.4563], ["Er", 0.4272, 0.7251, 0.2378], ["O", 0.1589, 0.4003, 0.2894], ["O", 0.4651, 0.7927, 0.0609], ["O", 0.2816, 0.4885, 0.7707], ["O", 0.4172, 0.133, 0.2084], ["O", 0.4621, 0.3908, 0.6309], ["O", 0.8208, 0.3249, 0.129], ["Nb", 0.9113, 0.1854, 0.0726], ["Nb", 0.1897, 0.5467, 0.2253], ["Er", 0.5435, 0.2515, 0.5095], ["Er", 0.5144, 0.6245, 0.9666], ["O", 0.9915, 0.863, 0.1105], ["O", 0.0168, 0.1457, 0.9488], ["O", 0.3289, 0.8467, 0.5299], ["Nb", 0.5122, 0.031, 0.2933], ["O", 0.1532, 0.0228, 0.2321], ["Er", 0.7217, 0.6197, 0.4273], ["Nb", 0.0136, 0.665, 0.3981], ["O", 0.1765, 0.1729, 0.4016], ["O", 0.6672, 0.9981, 0.8401], ["O", 0.8393, 0.8351, 0.8824], ["O", 0.8418, 0.1611, 0.7277], ["O", 0.7846, 0.1931, 0.9533], ["O", 0.2317, 0.1844, 0.0252], ["O", 0.8336, 0.9574, 0.6395], ["Nb", 0.459, 0.7559, 0.5412], ["Er", 0.6836, 0.3612, 0.9818], ["O", 0.6216, 0.7549, 0.8854], ["O", 0.3658, 0.1983, 0.566], ["O", 0.8478, 0.7517, 0.3577], ["Er", 0.615, 0.9042, 0.0082], ["O", 0.3591, 0.3521, 0.1448], ["O", 0.2403, 0.7416, 0.2106], ["O", 0.3372, 0.6924, 0.9089], ["O", 0.7095, 0.5497, 0.9846], ["Er", 0.1604, 0.5817, 0.8898], ["Nb", 0.7898, 0.4827, 0.7015], ["O", 0.3427, 0.5558, 0.3067], ["O", 0.8822, 0.2924, 0.3654], ["O", 0.7925, 0.6302, 0.7769], ["O", 0.0047, 0.1978, 0.5386], ["O", 0.1079, 0.1908, 0.7275], ["O", 0.5889, 0.3254, 0.1494], ["Nb", 0.6876, 0.1519, 0.8027], ["O", 0.0291, 0.2193, 0.1844], ["O", 0.7551, 0.7658, 0.5559], ["Er", 0.2198, 0.2219, 0.2169], ["O", 0.1418, 0.5772, 0.4489], ["Nb", 0.4764, 0.4205, 0.2258], ["O", 0.1044, 0.3817, 0.9041], ["O", 0.9641, 0.6527, 0.9643], ["O", 0.6512, 0.2077, 0.3469], ["O", 0.7463, 0.7676, 0.087], ["O", 0.0418, 0.6207, 0.2378], ["Nb", 0.8061, 0.6818, 0.9536], ["Er", 0.3229, 0.4774, 0.4941], ["Nb", 0.9692, 0.0824, 0.6646], ["Er", 0.9899, 0.1104, 0.3571], ["O", 0.4428, 0.9947, 0.9708], ["Er", 0.826, 0.8811, 0.2169], ["O", 0.5387, 0.853, 0.6445], ["O", 0.5416, 0.7099, 0.4038], ["O", 0.2095, 0.5371, 0.0704], ["O", 0.6365, 0.9673, 0.1997], ["O", 0.4496, 0.3711, 0.3842], ["Er", 0.1559, 0.8565, 0.6452], ["O", 0.0543, 0.8335, 0.3373], ["Nb", 0.7452, 0.3205, 0.2816], ["O", 0.7272, 0.3618, 0.7891]]}, "structure_after_r2scan": {"lattice_angstrom": [[11.345, 0.057, -0.202], [0.057, 11.41, 0.09], [-0.202, 0.09, 11.406]], "sites_fractional": [["O", 0.013, 0.9812, 0.533], ["O", 0.0095, 0.76, 0.5357], ["O", 0.5057, 0.4498, 0.8965], ["O", 0.6685, 0.4525, 0.3277], ["Nb", 0.1329, 0.876, 0.1903], ["Nb", 0.4083, 0.3832, 0.7795], ["O", 0.2266, 0.0357, 0.6179], ["Nb", 0.8723, 0.8695, 0.5044], ["O", 0.3235, 0.2503, 0.8397], ["O", 0.4401, 0.8978, 0.3037], ["Er", 0.0052, 0.3926, 0.4879], ["O", 0.3291, 0.901, 0.7774], ["Nb", 0.146, 0.24, 0.8905], ["O", 0.5601, 0.2249, 0.8971], ["O", 0.1259, 0.7416, 0.7911], ["Er", 0.4192, 0.1761, 0.0146], ["Er", 0.7127, 0.8243, 0.7335], ["Nb", 0.3428, 0.8527, 0.9328], ["O", 0.1857, 0.3639, 0.5559], ["Er", 0.4177, 0.014, 0.6316], ["O", 0.6947, 0.4977, 0.5733], ["Nb", 0.1992, 0.1915, 0.5642], ["O", 0.2034, 0.8758, 0.0127], ["Er", 0.0267, 0.8463, 0.9088], ["O", 0.5811, 0.148, 0.6729], ["O", 0.9053, 0.5467, 0.422], ["O", 0.8679, 0.0744, 0.1822], ["O", 0.395, 0.624, 0.5862], ["O", 0.9345, 0.4395, 0.6519], ["O", 0.0469, 0.9719, 0.7664], ["O", 0.8317, 0.983, 0.3893], ["O", 0.5117, 0.5649, 0.1538], ["O", 0.508, 0.0584, 0.4599], ["Er", 0.4285, 0.7225, 0.2346], ["O", 0.1642, 0.4012, 0.2841], ["O", 0.4706, 0.7905, 0.0612], ["O", 0.2885, 0.4862, 0.768], ["O", 0.4211, 0.1282, 0.2081], ["O", 0.463, 0.3892, 0.6277], ["O", 0.8206, 0.3291, 0.1301], ["Nb", 0.9121, 0.1901, 0.0803], ["Nb", 0.1865, 0.5518, 0.2265], ["Er", 0.5386, 0.2462, 0.5099], ["Er", 0.5225, 0.6234, 0.9704], ["O", 0.9913, 0.8832, 0.0955], ["O", 0.011, 0.1598, 0.9514], ["O", 0.3213, 0.853, 0.5245], ["Nb", 0.5245, 0.0308, 0.2959], ["O", 0.1741, 0.0223, 0.2272], ["Er", 0.719, 0.6189, 0.4282], ["Nb", 0.0087, 0.6699, 0.3874], ["O", 0.1685, 0.1708, 0.4027], ["O", 0.6641, 0.9939, 0.8432], ["O", 0.8422, 0.8317, 0.8783], ["O", 0.8372, 0.1587, 0.7308], ["O", 0.7759, 0.1866, 0.962], ["O", 0.2308, 0.1829, 0.0297], ["O", 0.8315, 0.9528, 0.6439], ["Nb", 0.4533, 0.7587, 0.5306], ["Er", 0.6794, 0.3606, 0.9818], ["O", 0.6244, 0.7544, 0.8886], ["O", 0.3636, 0.198, 0.5684], ["O", 0.8384, 0.7527, 0.3586], ["Er", 0.6172, 0.9022, 0.0112], ["O", 0.3588, 0.3495, 0.1386], ["O", 0.2392, 0.7457, 0.225], ["O", 0.3445, 0.687, 0.908], ["O", 0.7156, 0.5476, 0.9915], ["Er", 0.1722, 0.5824, 0.886], ["Nb", 0.7896, 0.4812, 0.7049], ["O", 0.3485, 0.5539, 0.3045], ["O", 0.8793, 0.2887, 0.3656], ["O", 0.7902, 0.6279, 0.78], ["O", 0.9989, 0.1986, 0.5414], ["O", 0.108, 0.1929, 0.7294], ["O", 0.5894, 0.3237, 0.1492], ["Nb", 0.6838, 0.1495, 0.8079], ["O", 0.0359, 0.2211, 0.1897], ["O", 0.7547, 0.7584, 0.56], ["Er", 0.2254, 0.2201, 0.2225], ["O", 0.1461, 0.5839, 0.4335], ["Nb", 0.4723, 0.4197, 0.2268], ["O", 0.1089, 0.3908, 0.9044], ["O", 0.9725, 0.6532, 0.9645], ["O", 0.646, 0.1993, 0.3474], ["O", 0.7562, 0.7715, 0.0891], ["O", 0.0343, 0.6297, 0.227], ["Nb", 0.8111, 0.6808, 0.9581], ["Er", 0.3219, 0.4757, 0.4894], ["Nb", 0.9657, 0.0819, 0.6685], ["Er", 0.9827, 0.1131, 0.3608], ["O", 0.4416, 0.9931, 0.9712], ["Er", 0.8396, 0.885, 0.2174], ["O", 0.5366, 0.8503, 0.6392], ["O", 0.5407, 0.7014, 0.4005], ["O", 0.2139, 0.5501, 0.0723], ["O", 0.6456, 0.9704, 0.196], ["O", 0.4387, 0.3603, 0.3814], ["Er", 0.1567, 0.8593, 0.6434], ["O", 0.0332, 0.8471, 0.3202], ["Nb", 0.7363, 0.3155, 0.2796], ["O", 0.7278, 0.3595, 0.7933]]}, "notes_on_the_results": {"why_null": "Values of dielectric_dependent_pbe0_with_vibrations that aren't known to be sound are left out."}, "run_times": ["r²SCAN and HSE06 on the channel's crystal in our DFT code (8 atoms): 120 s on 16 vCPUs (Intel Xeon).", "melt and quench of the insulator on the channel with PET-MAD, 10 runs (218 atoms): 620 to 1,267 s each on 16 vCPUs (AMD EPYC, Intel Xeon).", "r²SCAN relaxation of the stack in our DFT code, 10 runs (218 atoms): 246 to 762 s each on 16 vCPUs (AMD EPYC, Intel Xeon).", "melt, quench and vibrations of the glass with PET-MAD, on its energy's gradient, 6 runs (102 atoms): 3,165 to 3,286 s each on 4 vCPUs (AMD EPYC).", "r²SCAN relaxation of the glass in our DFT code, 6 runs (102 atoms): 200 to 602 s each on 16 vCPUs (AMD EPYC).", "levels of the glass in our DFT code, once with HSE06 and twice with dielectric-dependent PBE0, 6 runs (102 atoms): 244 to 288 s each on 16 vCPUs (AMD EPYC)."]}